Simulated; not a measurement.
{"formula": "As2Te2Se", "space_group": "R-3m", "property": "point defect", "of": {"defect": "Se vacancy"}, "method": {"name": "DD-RSH-CAM supercell at one k-point, with the atoms held where r²SCAN+rVV10 left them after a search in PBEsol, and corrected for its size", "program": "VASP 6.6.1, with our DFT code for the band gap and the permittivities, and pydefect 0.10.1 for the correction", "known_error": "Seven anion vacancies' levels were 0.2 eV from measured ones on average."}, "notes": ["Only the nearest neighbours are listed, so longer bonds may be left out.", "The remaining notes are on the crystal's structure and ground state.", "Without spin–orbit coupling, a narrow gap in r²SCAN+rVV10 of a compound of Sb, Te, Hg or Tl can be too wide as well as too narrow.", "With spin–orbit coupling a gap in r²SCAN+rVV10 is usually too narrow, so it needn't be nearer the real one than the gap without."], "caution": "Some of these results are doubtful; see the notes after them.", "values": {"host_band_gap_eV": 0.65, "stable_charges": [2, 0], "further_charges_may_be_stable": true, "transition_levels": [{"charges": "+2/0", "above_valence_band_eV": 0.54, "below_conduction_band_eV": 0.11}]}, "structure": {"cell": {"a": 3.954, "c": 29.543}, "sites": [["As", "6c", 0, 0, 0.3898], ["Te", "6c", 0, 0, 0.2221], ["Se", "3a", 0, 0, 0]], "relaxed_in": "r²SCAN+rVV10", "starting_structure": "a calculated one, made by putting other elements into a structure from the Materials Project or the Crystallography Open Database and relaxing it with the learned potential PET-OMat"}, "ground_state": {"method": "r²SCAN+rVV10", "program": "our DFT code", "energy_above_hull_meV_per_atom": 2, "magnetic_order": "none"}, "notes_on_the_results": {"notes": ["Charges from +2 to 0 were calculated, in a supercell of 50 atoms whose images lie 10.5 Å apart. There, at one mean-value k-point, away from Γ, VASP relaxed eight defect structures with PBEsol, and then, with r²SCAN+rVV10, the best at each charge that the defect held. A relaxation stops, often at its first step in the second functional, once it is predicted to gain under 4 meV more in the first or 8 meV in the second, and that gain is counted. One that runs out of steps may have up to 50 meV left. The size correction (after Kumagai and Oba) uses a static permittivity of 23 to over 200 by axis.", "VASP then ran DD-RSH-CAM on two of the defect's structures and on the perfect cell, with the atoms held. Those are the states that were stable in r²SCAN or might become so, and the hybrid hasn't tested any other charge. The valence-band top is the perfect cell's highest level, moved by r²SCAN's step from its k-point to the true top, and the gap of 0.6 eV is DD-RSH-CAM's by our DFT code. These values leave out spin–orbit coupling, which narrows the ground state's gap by 0.18 eV. DD-RSH-CAM's share of exact exchange falls from 100% at short range to 3% at long range, which is the inverse of the crystal's electronic permittivity, and is half way between at 0.4 Å.", "As the Fermi level rises through the gap, the defect's charge goes from +2 to 0. (+2/0) lies 0.54 eV above the valence-band top and 0.11 eV below the conduction-band bottom. It takes more than one electron at once (negative U), and there the charge +1 lies 0.10 eV higher by a hydrogen-like estimate. No negative state was found to be stable in the gap.", "Counting from the valence-band top, the study from r²SCAN+rVV10's energies, in HSE06's gap of 0.8 eV, has (+2/0) at 0.55 eV. That puts (+2/0) 0.27 eV below HSE06's conduction-band bottom.", "At a charge of +2, its 6 nearest As (at first 2.83 Å away) move about 0.05 Å outwards. At a charge of 0, one As atom nearby moves 1.1 Å towards the site, and then has 2 Te at 2.63 Å and 1 As at 2.68 Å.", "No run was made at a negative charge, since the search stops where PBEsol shows no level of the defect's own for more electrons, so such a state isn't ruled out."]}, "run_times": {"this_property": ["Our DFT code, r²SCAN DFPT permittivity and Born charges with their ground state (5 atoms, 392 k-points, further k-points of its own for the field's response): 49 s on 16 vCPUs (AMD EPYC).", "Our DFT code, RPA@r²SCAN dielectric matrix at one q-point with its ground state (5 atoms, 4 k-points, 1,197 empty bands, 150 eV screening cutoff): 11 s on 16 vCPUs (AMD EPYC).", "Our DFT code, DD-RSH-CAM single point (5 atoms, 121 k-points): 28 s on 16 vCPUs (AMD EPYC).", "Our DFT code, DD-RSH-CAM's screened stand-in single point with band energies (5 atoms, 121 k-points, bands at 9 k-points): 96 s on 16 vCPUs (AMD EPYC).", "Our DFT code, r²SCAN single point, 2 runs (5 atoms): 5 s (100 k-points) and 9 s (392 k-points) on 4 vCPUs.", "Our DFT code, r²SCAN single point with band energies, 4 runs (5 atoms): from 6 s (169 k-points, bands at 4 k-points) to 12 s (200 k-points, bands at 105 k-points) on 4 vCPUs (AMD EPYC), summing to 36 s.", "Our DFT code, HSE06 single point with band energies (5 atoms, 121 k-points, bands at 9 k-points): 1.9 min on 16 vCPUs (AMD EPYC).", "Our DFT code, r²SCAN DFPT Γ-point phonons, permittivity and Born charges with their ground state (5 atoms, 392 k-points, further k-points of its own for the field's response): 83 s on 16 vCPUs (AMD EPYC).", "Our DFT code, r²SCAN DFPT Γ-point phonons with their ground state (5 atoms, 1,250 k-points): 58 s on 16 vCPUs (AMD EPYC).", "pydefect, finite-size charge corrections, 7 runs: 2 to 3 s each on 4 vCPUs, summing to 20 s.", "Its runs, timed or not, include those on the perfect crystal, and the semilocal search for the defect's structures."]}}